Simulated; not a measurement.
{"series": "on bare monoclinic HfO₂(-111): WF₆ loses one F after another, the first as it arrives from the gas", "what_changes": "the number of ligands already lost", "about": "These values are gathered from the members' own records, and the series may have further members that aren't given here. A pair of members is compared in the methods that have both. The methods disagree on it if two put it in opposite orders, each by more than any stated margin, and it's otherwise too close to tell if one is within that margin. Signs are counted likewise. A percentage is null where the mean size is within the margin. Agreement between methods doesn't show that they're right.", "quantities": [{"quantity": "the barrier from the lowest earlier minimum on the surface to the saddle, in eV", "methods_and_checks": [{"for": ["0"], "about": "Plane-wave PAW DFT on slabs in the DFT code, with no zero-point terms. A learned potential proposed the structures, r²SCAN+rVV10 converged them, and any other method is a single point on those. This sort of step missed our check against measurements. Against 2 measured activation energies of water's and methanol's sticking on Si(001), with zero-point terms added, r²SCAN+rVV10 was off by 0.45 eV on average (123% of their mean size), and too low in each. On the same structures the error was 0.27 eV (74%) in HSE06-D3(BJ), 0.33 eV (92%) in rev-vdW-DF2, 0.15 eV (40%) in RPBE. An apparent activation energy of sticking is only a rough measure of the saddle's energy from the gas. No precursor was checked. RPBE has no dispersion term, so can put a state that dispersion binds, as it does a large adsorbed molecule, far too high. The methods' agreement is therefore also counted without it."}, {"for": ["1"], "about": "Plane-wave PAW DFT on slabs in the DFT code, with no zero-point terms. A learned potential proposed the structures, r²SCAN+rVV10 converged them, and any other method is a single point on those. This sort of step hasn't been checked against measurements. Where 17 of our saddles' energies from the gas were set against experiments, mostly for small molecules on silicon and metals, r²SCAN+rVV10 was off by 0.38 eV on average (70% of their mean size), and too low in 16. On the same structures the error was 0.30 eV (55%) in rev-vdW-DF2, 0.28 eV (51%) in RPBE. RPBE has no dispersion term, so can put a state that dispersion binds, as it does a large adsorbed molecule, far too high. The methods' agreement is therefore also counted without it."}], "members": [{"member": "0", "r²SCAN+rVV10": 0.27, "HSE06-D3(BJ)": 0.29, "rev-vdW-DF2": 0.25, "RPBE": 0.27, "ωB97M-V": 0.28}, {"member": "1", "note": "Its own record lists a doubt. Its saddle is very loose, or another motion's.", "r²SCAN+rVV10": 0.28, "HSE06-D3(BJ)": 0.19, "rev-vdW-DF2": 0.14, "RPBE": -0.16, "ωB97M-V": 0.34}], "agreement": {"margin": 0.03, "all methods but RPBE": {"on_each_member's_sign": {"agree": 2, "disagree": 0}, "on_each_pair's_order": {"agree": 0, "disagree": 1}}, "all methods": {"on_each_member's_sign": {"agree": 1, "disagree": 1}, "on_each_pair's_order": {"agree": 0, "disagree": 1}}, "HSE06-D3(BJ) against r²SCAN+rVV10": {"on_each_member's_sign": {"agree": 2, "disagree": 0}, "on_each_pair's_order": {"agree": 0, "disagree": 0, "too_close_to_tell": 1}, "mean_difference": -0.035, "mean_absolute_difference_as_percent_of_the_mean_size": 20.0, "mean_absolute_difference_in_changes_between_members_as_percent_of_their_mean_size": null}, "rev-vdW-DF2 against r²SCAN+rVV10": {"on_each_member's_sign": {"agree": 2, "disagree": 0}, "on_each_pair's_order": {"agree": 0, "disagree": 0, "too_close_to_tell": 1}, "mean_difference": -0.08, "mean_absolute_difference_as_percent_of_the_mean_size": 29.1, "mean_absolute_difference_in_changes_between_members_as_percent_of_their_mean_size": null}, "ωB97M-V against r²SCAN+rVV10": {"on_each_member's_sign": {"agree": 2, "disagree": 0}, "on_each_pair's_order": {"agree": 0, "disagree": 0, "too_close_to_tell": 1}, "mean_difference": 0.035, "mean_absolute_difference_as_percent_of_the_mean_size": 12.7, "mean_absolute_difference_in_changes_between_members_as_percent_of_their_mean_size": null}, "RPBE against r²SCAN+rVV10": {"on_each_member's_sign": {"agree": 1, "disagree": 1}, "on_each_pair's_order": {"agree": 0, "disagree": 0, "too_close_to_tell": 1}, "mean_difference": -0.22, "mean_absolute_difference_as_percent_of_the_mean_size": 80.0, "mean_absolute_difference_in_changes_between_members_as_percent_of_their_mean_size": null}}}, {"quantity": "the largest rise on the whole way from the reactants to the products, any desorption included, in eV", "methods_and_checks": [{"for": ["0"], "about": "Plane-wave PAW DFT on slabs in the DFT code, with no zero-point terms. A learned potential proposed the structures, r²SCAN+rVV10 converged them, and any other method is a single point on those. This sort of step missed our check against measurements. Against 2 measured activation energies of water's and methanol's sticking on Si(001), with zero-point terms added, r²SCAN+rVV10 was off by 0.45 eV on average (123% of their mean size), and too low in each. On the same structures the error was 0.27 eV (74%) in HSE06-D3(BJ), 0.33 eV (92%) in rev-vdW-DF2, 0.15 eV (40%) in RPBE. An apparent activation energy of sticking is only a rough measure of the saddle's energy from the gas. No precursor was checked. RPBE has no dispersion term, so can put a state that dispersion binds, as it does a large adsorbed molecule, far too high. The methods' agreement is therefore also counted without it."}, {"for": ["1"], "about": "Plane-wave PAW DFT on slabs in the DFT code, with no zero-point terms. A learned potential proposed the structures, r²SCAN+rVV10 converged them, and any other method is a single point on those. This sort of step hasn't been checked against measurements. Where 17 of our saddles' energies from the gas were set against experiments, mostly for small molecules on silicon and metals, r²SCAN+rVV10 was off by 0.38 eV on average (70% of their mean size), and too low in 16. On the same structures the error was 0.30 eV (55%) in rev-vdW-DF2, 0.28 eV (51%) in RPBE. RPBE has no dispersion term, so can put a state that dispersion binds, as it does a large adsorbed molecule, far too high. The methods' agreement is therefore also counted without it."}], "members": [{"member": "0", "r²SCAN+rVV10": 0.27, "HSE06-D3(BJ)": 0.29, "rev-vdW-DF2": 0.25, "RPBE": 0.27, "ωB97M-V": 0.28}, {"member": "1", "note": "Its own record lists a doubt. Its saddle is very loose, or another motion's.", "r²SCAN+rVV10": 0.28, "HSE06-D3(BJ)": 0.19, "rev-vdW-DF2": 0.14, "RPBE": 0.0, "ωB97M-V": 0.34}], "agreement": {"margin": 0.03, "all methods but RPBE": {"on_each_member's_sign": {"agree": 2, "disagree": 0}, "on_each_pair's_order": {"agree": 0, "disagree": 1}}, "all methods": {"on_each_member's_sign": {"agree": 1, "disagree": 0, "too_close_to_tell": 1}, "on_each_pair's_order": {"agree": 0, "disagree": 1}}, "HSE06-D3(BJ) against r²SCAN+rVV10": {"on_each_member's_sign": {"agree": 2, "disagree": 0}, "on_each_pair's_order": {"agree": 0, "disagree": 0, "too_close_to_tell": 1}, "mean_difference": -0.035, "mean_absolute_difference_as_percent_of_the_mean_size": 20.0, "mean_absolute_difference_in_changes_between_members_as_percent_of_their_mean_size": null}, "rev-vdW-DF2 against r²SCAN+rVV10": {"on_each_member's_sign": {"agree": 2, "disagree": 0}, "on_each_pair's_order": {"agree": 0, "disagree": 0, "too_close_to_tell": 1}, "mean_difference": -0.08, "mean_absolute_difference_as_percent_of_the_mean_size": 29.1, "mean_absolute_difference_in_changes_between_members_as_percent_of_their_mean_size": null}, "ωB97M-V against r²SCAN+rVV10": {"on_each_member's_sign": {"agree": 2, "disagree": 0}, "on_each_pair's_order": {"agree": 0, "disagree": 0, "too_close_to_tell": 1}, "mean_difference": 0.035, "mean_absolute_difference_as_percent_of_the_mean_size": 12.7, "mean_absolute_difference_in_changes_between_members_as_percent_of_their_mean_size": null}, "RPBE against r²SCAN+rVV10": {"on_each_member's_sign": {"agree": 1, "disagree": 0, "too_close_to_tell": 1}, "on_each_pair's_order": {"agree": 0, "disagree": 0, "too_close_to_tell": 1}, "mean_difference": -0.14, "mean_absolute_difference_as_percent_of_the_mean_size": 50.9, "mean_absolute_difference_in_changes_between_members_as_percent_of_their_mean_size": null}}}, {"quantity": "the reaction energy, in eV", "methods_and_checks": [{"for": ["0"], "about": "Plane-wave PAW DFT on slabs in the DFT code, with no zero-point terms. A learned potential proposed the structures, r²SCAN+rVV10 converged them, and any other method is a single point on those. This sort of step missed our check against measurements. Against 2 measured activation energies of water's and methanol's sticking on Si(001), with zero-point terms added, r²SCAN+rVV10 was off by 0.45 eV on average (123% of their mean size), and too low in each. On the same structures the error was 0.27 eV (74%) in HSE06-D3(BJ), 0.33 eV (92%) in rev-vdW-DF2, 0.15 eV (40%) in RPBE. An apparent activation energy of sticking is only a rough measure of the saddle's energy from the gas. No precursor was checked. RPBE has no dispersion term, so can put a state that dispersion binds, as it does a large adsorbed molecule, far too high. The methods' agreement is therefore also counted without it."}, {"for": ["1"], "about": "Plane-wave PAW DFT on slabs in the DFT code, with no zero-point terms. A learned potential proposed the structures, r²SCAN+rVV10 converged them, and any other method is a single point on those. This sort of step hasn't been checked against measurements. Where 17 of our saddles' energies from the gas were set against experiments, mostly for small molecules on silicon and metals, r²SCAN+rVV10 was off by 0.38 eV on average (70% of their mean size), and too low in 16. On the same structures the error was 0.30 eV (55%) in rev-vdW-DF2, 0.28 eV (51%) in RPBE. RPBE has no dispersion term, so can put a state that dispersion binds, as it does a large adsorbed molecule, far too high. The methods' agreement is therefore also counted without it."}], "members": [{"member": "0", "note": "In RPBE another of its products lies lower.", "r²SCAN+rVV10": -2.96, "HSE06-D3(BJ)": -2.8, "rev-vdW-DF2": -2.23, "RPBE": -0.47, "ωB97M-V": -3.0}, {"member": "1", "note": "Its own record lists a doubt.", "r²SCAN+rVV10": -1.7, "HSE06-D3(BJ)": -1.76, "rev-vdW-DF2": -1.7, "RPBE": -1.91, "ωB97M-V": -1.95}], "agreement": {"margin": 0.03, "all methods but RPBE": {"on_each_member's_sign": {"agree": 2, "disagree": 0}, "on_each_pair's_order": {"agree": 1, "disagree": 0}}, "all methods": {"on_each_member's_sign": {"agree": 2, "disagree": 0}, "on_each_pair's_order": {"agree": 0, "disagree": 1}}, "HSE06-D3(BJ) against r²SCAN+rVV10": {"on_each_member's_sign": {"agree": 2, "disagree": 0}, "on_each_pair's_order": {"agree": 1, "disagree": 0}, "mean_difference": 0.05, "mean_absolute_difference_as_percent_of_the_mean_size": 4.7, "mean_absolute_difference_in_changes_between_members_as_percent_of_their_mean_size": 17.5}, "rev-vdW-DF2 against r²SCAN+rVV10": {"on_each_member's_sign": {"agree": 2, "disagree": 0}, "on_each_pair's_order": {"agree": 1, "disagree": 0}, "mean_difference": 0.365, "mean_absolute_difference_as_percent_of_the_mean_size": 15.7, "mean_absolute_difference_in_changes_between_members_as_percent_of_their_mean_size": 57.9}, "ωB97M-V against r²SCAN+rVV10": {"on_each_member's_sign": {"agree": 2, "disagree": 0}, "on_each_pair's_order": {"agree": 1, "disagree": 0}, "mean_difference": -0.145, "mean_absolute_difference_as_percent_of_the_mean_size": 6.2, "mean_absolute_difference_in_changes_between_members_as_percent_of_their_mean_size": 16.7}, "RPBE against r²SCAN+rVV10": {"on_each_member's_sign": {"agree": 2, "disagree": 0}, "on_each_pair's_order": {"agree": 0, "disagree": 1}, "mean_difference": 1.14, "mean_absolute_difference_as_percent_of_the_mean_size": 57.9, "mean_absolute_difference_in_changes_between_members_as_percent_of_their_mean_size": 214.3}}}]}